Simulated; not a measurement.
{"formula": "CaSn3Te4", "space_group": "Cmmm", "property": "Mössbauer parameters", "of": {"nucleus": "119Sn"}, "method": {"name": "r²SCAN+rVV10", "program": "dft", "known_error": "In our tests its isomer shifts missed 27 measured ones by 0.12 mm/s on average, and its splittings were typically a quarter off, and too large for tin(II)."}, "notes": ["The parameters are for atoms at rest. Velocities are for the γ ray of 23.87 keV. The splitting has the sign of eQVzz, for the excited level's tabulated quadrupole moment Q of −132 mb (Stone, IAEA, INDC(NDS)-0833, 2021). A site's number counts its element's sites in the structure's order.", "The isomer shift is against CaSnO₃ or SnO₂, from the density at the nucleus by a straight line that is fitted to the measured shifts of 27 sites. How well it ranks similar crystals hasn't been tested.", "Spin–orbit coupling is left out, which can move the gradients at and beside Sn and Te. In our tests it moved some heavy elements' by next to nothing, and Bi's in Bi₂Se₃ by over half.", "The remaining notes are on the crystal's structure and ground state.", "With spin–orbit coupling a gap in r²SCAN+rVV10 is usually too narrow, so it needn't be nearer the real one than the gap without."], "caution": "The crystal's structure or ground state is in some doubt; see the notes after the results.", "values": {"sites": {"Sn1": {"isomer_shift_mm_per_s": 3.78, "quadrupole_splitting_mm_per_s": -0.08, "Vzz_1e21_V_per_m2": 0.89, "asymmetry": 0.73, "Vzz_axis": "along a"}, "Sn2": {"isomer_shift_mm_per_s": 3.55, "quadrupole_splitting_mm_per_s": -0.13, "Vzz_1e21_V_per_m2": 1.57, "asymmetry": 0.36, "Vzz_axis": "at 28° to its shortest bond (to Te)"}}, "mean_isomer_shift_mm_per_s": 3.63}, "structure": {"cell": {"a": 9.003, "b": 12.719, "c": 4.484}, "sites": [["Ca", "2a", 0, 0, 0], ["Sn", "2b", 0.5, 0, 0], ["Sn", "4f", 0.25, 0.25, 0.5], ["Te", "4h", 0.2488, 0, 0.5], ["Te", "4i", 0, 0.2494, 0]], "relaxed_in": "r²SCAN+rVV10", "starting_structure": "a calculated one from the Alexandria database"}, "ground_state": {"method": "r²SCAN+rVV10", "program": "dft", "energy_above_hull_meV_per_atom": 30, "magnetic_order": "none"}, "notes_on_the_results": {"notes": ["By Löwdin's projections, Sn1's valence shell holds 1.93 s and 1.81 p electrons, of which the p orbital along the axis of Vzz holds 0.60 electrons, and the two across it 0.60 each on average; Sn2's valence shell holds 1.89 s and 1.93 p electrons, of which the p orbital along the axis of Vzz holds 0.64 electrons, and the two across it 0.65 each on average. These counts move charge from anions to cations, so they compare only between sites with like neighbours, and to about 0.03 electron. In our tests an imbalance of under 0.2 electron followed the gradient poorly. In a few test crystals an s electron was worth about +3.6 mm/s of shift, and a p electron −0.4.", "The remaining notes are on the crystal's structure and ground state.", "In r²SCAN+rVV10, a gap as narrow as this crystal's is often half the real one, or less."]}, "run_times": {"this_property": ["r²SCAN+rVV10 single point with electric field gradients (8 atoms, 144 k-points): 11 s on 4 vCPUs (AMD EPYC).", "r²SCAN+rVV10 single point (8 atoms, 144 k-points): 19 s on 4 vCPUs (AMD EPYC).", "Together these used 2.0 vCPU-minutes."]}}